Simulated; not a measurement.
{"formula": "Hf4In2CP", "space_group": "P-3m1", "property": "relaxed structure and formation energy", "method": {"name": "r²SCAN", "program": "dft", "known_error": "On alloys and other crystals with few anions or none in our tests, it missed measured formation enthalpies by 0.05 eV per atom and volumes by 1.5% on average. Its competing phases and elements may have used any of our builds. Put on one zero, their energies agreed within 0.13 meV per atom in nine of ten, but about one magnetic run in fifty ended in another state."}, "notes": ["A learned potential took the relaxation's first steps, and DFT finished it. No distortion of lower symmetry was looked for, except any that an order of spins or orbitals brings, so the crystal may be unstable against one.", "The values with spin–orbit coupling rest on a further run, with no atom moved. All the others leave it out.", "The hull is built from a list of measured and predicted phases of these elements, in the same method. Most of those were relaxed by a learned potential and then loosely by DFT, which in a few left the potential's cell as it was.", "In our tests the cohesive energies of 22 transition metals missed by 0.4 eV per atom on average, and a compound carries its elements' errors in proportion.", "The states at the Fermi level are averaged over about 0.1 eV.", "A label such as Hf1 counts that element's sites, in the structure's order.", "Our list of phases has no other structure of this formula, so none was compared."], "structure": {"cell": {"a": 3.406, "c": 15.145}, "sites": [["Hf", "2d", "1/3", "2/3", 0.0795], ["Hf", "2d", "1/3", "2/3", 0.3997], ["In", "2d", "1/3", "2/3", 0.7601], ["C", "1a", 0, 0, 0], ["P", "1b", 0, 0, 0.5]], "relaxed_in": "r²SCAN", "before_relaxation": {"source": "a calculated one from the Open Quantum Materials Database", "space_group": "P-3m1", "cell": {"a": 3.415, "c": 15.252}, "sites": [["Hf", "2d", "1/3", "2/3", 0.0788], ["Hf", "2d", "1/3", "2/3", 0.3997], ["In", "2d", "1/3", "2/3", 0.7607], ["C", "1a", 0, 0, 0], ["P", "1b", 0, 0, 0.5]]}}, "values": {"formation_energy_eV_per_atom": -0.801, "energy_above_hull_meV_per_atom": 50, "cohesive_energy_eV_per_atom": 5.96, "band_gap_eV": 0.0, "states_at_fermi_level_per_eV_per_atom": 0.38, "unenhanced_sommerfeld_coefficient_mJ_per_K2_per_mol_of_atoms": 0.89, "density_g_per_cm3": 10.77, "volume_Å3_per_atom": 19.02, "magnetic_order": "none", "formation_energy_with_spin_orbit_eV_per_atom": -0.805, "band_gap_with_spin_orbit_eV": 0.0, "states_at_fermi_level_with_spin_orbit_per_eV_per_atom": 0.37, "dimensions_of_bonding": 3, "is_polar": false, "nearest_neighbours_Å": {"Hf–C": 2.31, "Hf–P": 2.49, "Hf–In": 3.12}, "neighbours": {"Hf1": "3 C at 2.31 Å, 9 Hf (3 at 3.11 and 6 at 3.41 Å) and 3 In at 3.13 Å", "Hf2": "3 P at 2.49 Å, 3 In at 3.12 Å and 9 Hf (6 at 3.41 and 3 at 3.62 Å)", "In": "6 Hf (3 at 3.12 and 3 at 3.13 Å) and 6 In at 3.41 Å [anticuboctahedron]", "C": "6 Hf at 2.31 Å [CHf₆ octahedron, angles 85 to 95°]", "P": "6 Hf at 2.49 Å [PHf₆ octahedron, angles 87 to 93°]"}, "lowest_mixture_of_other_formulas": [{"formula": "Hf2InC", "space_group": "P6_3/mmc", "share_of_atoms": 0.5, "formation_energy_eV_per_atom": -0.819, "structure_is_from": "the Materials Project"}, {"formula": "Hf3P2", "space_group": "Pnma", "share_of_atoms": 0.299, "formation_energy_eV_per_atom": -1.26, "structure_is_from": "the Materials Project"}, {"formula": "Hf2In5", "space_group": "P4/mbm", "share_of_atoms": 0.152, "formation_energy_eV_per_atom": -0.251, "structure_is_from": "the Materials Project"}, {"formula": "Hf5In3P", "space_group": "P6_3/mcm", "share_of_atoms": 0.049, "formation_energy_eV_per_atom": -0.548, "structure_is_by_analogy": true}], "energy_above_that_mixture_meV_per_atom": 50}, "notes_on_the_results": {"notes": ["Through its 3 C, Hf1 shares edges with 3 Hf, and corners with 9 Hf (Hf–C–Hf 95 to 180°). Through its 3 P, Hf2 shares edges with 3 Hf, and corners with 9 Hf (Hf–P–Hf 87 to 180°). That count leaves out In.", "The formation energy is relative to hcp Hf, tetragonal In, graphite and black P (measured enthalpies usually start from red P or else from white P, which lies higher).", "No lower state came from starting with parallel spins."]}, "run_times": {"relaxation_and_ground_state": ["The learned potential PET-MAD, first guess at the structure, which DFT may not use (8 atoms): 10 s on 4 vCPUs (AMD EPYC).", "r²SCAN single point, 5 runs (8 atoms): from 10 s (300 k-points, light settings) to 29 s (900 k-points) on 4 vCPUs (AMD EPYC), summing to 91 s.", "r²SCAN relaxation, 2 runs (8 atoms): 10 s (288 k-points, 5 steps) and 12 s (900 k-points, 4 steps) on 16 vCPUs (AMD EPYC).", "r²SCAN single point with band energies (8 atoms, 288 k-points, bands at 211 k-points): 14 s on 16 vCPUs (AMD EPYC).", "r²SCAN single point with density of states (8 atoms, 144 k-points, 1,152-point k-mesh for the density of states): 16 s on 4 vCPUs (AMD EPYC).", "r²SCAN+SOC single point with density of states (8 atoms, 144 k-points, 1,152-point k-mesh for the density of states): 18 s on 16 vCPUs (AMD EPYC).", "Together these used 22 vCPU-minutes."]}}